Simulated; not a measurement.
{"material": "amorphous Sb₄₇Se₅₃", "family": "selector and phase-change alloys", "design": {"base": "Se", "second": "Sb", "second_percent": 47, "third": null, "third_percent": 0, "fourth": null, "fourth_percent": 0}, "nominal_atomic_percent": {"Sb": 47.0, "Se": 53.0}, "method": "One cell of this glass, which learned potentials quenched from the melt and DFT then relaxed. One cell's values scatter about the glass's. The melts were cooled under a load, which was chosen to bring six trial glasses near their measured densities. So fast a quench leaves more disorder than a real glass has, and the composition may really crystallise or unmix. VASP then calculated the cells in r²SCAN+rVV10 at one k-point, without spin. A learned potential proposes how the ions follow a strain or a field, and directions in which it slides are pinned. That can leave one cell's modulus a fifth too high. The moduli are Voigt's averages, an upper bound. Neighbours are counted within 0.4 Å of the sum of their covalent radii but not across four-membered rings, and their means are over the atoms. The mean bond length averages each kind of bond's median. The formation energy is from the elements' crystals and molecules, with no correction. The electrons' responses are plain r²SCAN's. The spectrum is of independent electrons on a finer mesh, with the empty bands raised by HSE06's shift. Tauc's line is fitted where α is 100,000 to 400,000 per cm. The index is at 1550 nm, from that spectrum alone. The index leaves out the defects' absorption, below the Tauc gap or under 0.25 eV in r²SCAN. A nearly gapless cell's index can be a fifth from the others'.", "check_against_measurements": {"summary": "Against measurements on chalcogenide films and glasses, this method's mean error, and its root-mean-square error in a change, were: density 3% low and 4% (32 cases, and 1 with no value); Young's modulus 14% low and 20% (32 cases); index 7% high and 11% (18 cases); dielectric constant κ 4% high and 24% (8 cases, and 2 with no value); Tauc gap 22% low and 29% (27 cases). Over amorphous materials of all sorts, they were 1% high and 2% for 50 bond lengths, and 1% high and 13% for 53 coordination numbers. Between like materials the Tauc gap did no better than predicting no change. There were too few cases to judge dielectric constant κ. No formation energy or thermal conductivity was compared.", "properties": {"density": {"bar": "met", "least_change_taken_as_resolved": "10%"}, "Young's modulus": {"bar": "missed, with an error in a change of 20%, against a bar of 13% and 44% for predicting no change", "least_change_taken_as_resolved": "22%"}, "refractive index": {"bar": "missed, with an error in a change of 11%, against a bar of 3.5% and 22% for predicting no change", "least_change_taken_as_resolved": "13%"}, "mean bond length": {"bar": "missed, with an error in a change of 2.7% among films, against a bar of 2% and 22% for predicting no change", "least_change_taken_as_resolved": "4%"}, "mean coordination number": {"bar": "missed, with an error in a change of 13% (15% among films), against a bar of 10% and 69% for predicting no change", "least_change_taken_as_resolved": "17%"}}, "failed": {"Tauc gap, between like materials": "an error in a change of 29%, against a bar of 9% and 24% for predicting no change"}}, "atoms_in_the_cell": {"Sb": 46, "Se": 52}, "density_g_per_cm3": 5.375, "youngs_modulus_gpa": 21.659, "mean_coordination": 2.551, "mean_bond_length_angstrom": 2.685, "formation_energy_ev_per_atom": -0.15, "static_dielectric_constant": 26.604, "refractive_index": 3.601, "tauc_gap_ev": 1.165, "bulk_modulus_gpa": 17.046, "shear_modulus_gpa": 8.406, "electronic_dielectric_constant": 11.942, "hse06_gap_between_levels_at_gamma_ev": 1.228, "failures": [], "structure_from_the_learned_potential": {"cubic_cell_side_angstrom": 14.341, "positions_angstrom": {"Sb": [[12.325, 1.218, 5.334], [8.901, 8.175, 5.511], [4.841, 12.506, 14.244], [8.784, 4.854, 8.259], [8.3, 12.057, 1.104], [12.49, 11.445, 5.47], [1.482, 13.393, 12.79], [12.679, 3.244, 0.671], [5.656, 10.501, 7.717], [9.046, 1.591, 1.339], [6.503, 1.3, 9.942], [2.199, 7.45, 2.145], [3.711, 1.282, 7.999], [4.962, 2.167, 13.864], [5.203, 12.501, 4.621], [12.589, 2.389, 9.288], [10.655, 5.975, 11.528], [0.212, 5.33, 9.147], [0.061, 14.267, 2.276], [1.398, 3.265, 12.444], [4.548, 4.011, 7.386], [2.59, 9.407, 4.363], [8.265, 9.191, 11.544], [13.969, 6.956, 13.735], [9.212, 8.06, 1.388], [3.497, 6.588, 12.03], [2.845, 3.201, 2.313], [9.665, 5.089, 14.099], [1.599, 10.605, 12.002], [12.629, 11.985, 1.849], [8.808, 2.886, 6.138], [2.225, 8.91, 8.424], [6.888, 5.349, 13.284], [0.063, 13.388, 8.531], [6.035, 2.636, 5.322], [5.424, 9.691, 10.954], [9.82, 0.049, 11.564], [13.323, 7.652, 6.508], [8.937, 4.619, 3.826], [0.927, 7.691, 10.737], [5.337, 6.745, 3.446], [12.621, 9.196, 10.499], [8.86, 12.006, 8.599], [1.727, 1.663, 5.924], [14.298, 6.091, 3.427], [9.628, 0.133, 5.516]], "Se": [[5.549, 0.38, 1.271], [1.32, 6.414, 6.91], [10.631, 6.437, 4.614], [8.476, 9.396, 8.906], [8.196, 6.672, 10.851], [7.236, 11.201, 5.764], [12.189, 6.412, 8.506], [6.961, 5.763, 5.225], [14.17, 9.836, 7.738], [5.93, 0.475, 6.782], [0.848, 1.412, 9.337], [10.926, 9.658, 6.526], [10.201, 13.729, 0.449], [7.152, 12.201, 13.089], [0.306, 3.464, 3.05], [3.21, 1.069, 3.904], [6.406, 12.455, 9.364], [11.131, 2.549, 2.711], [9.958, 3.637, 10.181], [6.445, 3.963, 9.257], [10.002, 10.295, 0.31], [12.013, 0.086, 7.801], [3.668, 11.8, 6.597], [12.107, 3.49, 6.411], [0.781, 9.007, 0.535], [12.535, 6.462, 1.579], [3.382, 5.009, 4.107], [13.431, 4.219, 11.715], [10.755, 12.293, 3.695], [10.037, 11.882, 10.925], [8.9, 0.731, 9.117], [2.986, 4.352, 10.665], [6.063, 3.975, 1.127], [13.465, 0.851, 0.037], [6.992, 7.787, 0.021], [4.111, 9.522, 13.13], [0.944, 13.527, 6.052], [2.629, 11.296, 9.685], [13.419, 11.424, 11.431], [12.331, 0.52, 11.205], [1.877, 5.054, 14.281], [13.771, 10.284, 3.538], [7.856, 9.132, 3.307], [4.471, 7.99, 5.538], [1.719, 12.693, 0.946], [7.153, 2.132, 12.423], [4.245, 10.719, 2.885], [8.005, 0.45, 3.55], [11.75, 8.327, 12.87], [10.518, 2.744, 13.424], [4.007, 13.839, 12.179], [4.809, 7.349, 9.889]]}}, "structure_relaxed_by_dft": {"cubic_cell_side_angstrom": 14.421, "positions_angstrom": {"Sb": [[12.432, 1.23, 5.466], [8.94, 8.269, 5.524], [4.845, 12.656, 14.324], [8.807, 4.84, 8.244], [8.298, 12.178, 1.011], [12.493, 11.483, 5.467], [1.425, 13.521, 12.937], [12.832, 3.223, 0.791], [5.648, 10.609, 7.738], [9.149, 1.616, 1.308], [6.577, 1.347, 10.038], [2.243, 7.414, 2.173], [3.913, 1.156, 7.963], [5.017, 2.229, 13.975], [5.322, 12.468, 4.536], [12.643, 2.352, 9.435], [10.626, 6.035, 11.439], [0.332, 5.501, 9.112], [0.056, 14.205, 2.388], [1.375, 3.281, 12.393], [4.638, 3.928, 7.369], [2.652, 9.385, 4.419], [8.183, 9.228, 11.601], [14.076, 6.953, 13.797], [9.301, 8.153, 1.425], [3.447, 6.652, 12.098], [2.861, 3.142, 2.413], [9.783, 5.173, 14.069], [1.601, 10.733, 12.087], [12.709, 11.932, 1.876], [8.955, 2.886, 6.128], [2.188, 9.129, 8.484], [6.974, 5.354, 13.379], [0.015, 13.52, 8.661], [6.163, 2.66, 5.265], [5.356, 9.749, 11.069], [9.895, 0.082, 11.636], [13.447, 7.824, 6.506], [9.026, 4.702, 3.843], [0.939, 7.835, 10.8], [5.385, 6.707, 3.5], [12.611, 9.206, 10.706], [8.862, 12.122, 8.688], [1.742, 1.617, 6.069], [14.376, 6.074, 3.464], [9.727, 0.081, 5.464]], "Se": [[5.61, 0.403, 1.274], [1.395, 6.703, 6.864], [10.697, 6.547, 4.611], [8.39, 9.516, 8.945], [8.132, 6.724, 10.876], [7.316, 11.204, 5.829], [12.365, 6.516, 8.474], [7.04, 5.768, 5.277], [14.181, 10.013, 7.826], [6.061, 0.418, 6.642], [0.832, 1.509, 9.31], [10.952, 9.725, 6.602], [10.269, 13.806, 0.412], [7.123, 12.331, 13.09], [0.341, 3.44, 3.18], [3.167, 1.007, 3.961], [6.359, 12.61, 9.339], [11.166, 2.588, 2.76], [9.943, 3.7, 10.242], [6.487, 3.99, 9.282], [9.962, 10.363, 0.211], [12.025, 0.019, 7.849], [3.71, 11.93, 6.473], [12.062, 3.518, 6.459], [0.798, 8.954, 0.607], [12.662, 6.377, 1.567], [3.419, 4.999, 4.175], [13.51, 4.304, 11.51], [10.765, 12.303, 3.656], [10.013, 11.974, 11.03], [8.979, 0.775, 9.178], [3.011, 4.384, 10.677], [6.232, 3.958, 1.18], [13.526, 0.759, 0.186], [7.061, 7.759, 0.076], [4.096, 9.431, 13.264], [0.908, 13.574, 6.203], [2.628, 11.483, 9.796], [13.473, 11.394, 11.676], [12.442, 0.521, 11.347], [1.835, 4.986, 14.297], [13.788, 10.234, 3.595], [7.917, 9.246, 3.305], [4.57, 8.019, 5.576], [1.688, 12.665, 0.958], [7.206, 2.127, 12.511], [4.27, 10.669, 2.851], [8.089, 0.456, 3.511], [11.88, 8.332, 13.085], [10.714, 2.819, 13.49], [3.939, 14.024, 12.311], [4.721, 7.434, 9.928]]}}, "run_times": ["melt and quench on a learned NEP in LAMMPS, and an anneal on PET-MAD-S 1.6, 6 runs (98 to 102 atoms): 684 to 1,427 s each on 4 vCPUs (AMD EPYC, Intel Xeon).", "r²SCAN+rVV10 relaxation in VASP, 5 runs (98 to 102 atoms): 495 to 1,162 s each on 16 vCPUs (AMD EPYC, Intel Xeon).", "r²SCAN response to a field in VASP, 3 runs (98 to 102 atoms): 1,680 to 2,745 s each on 16 vCPUs (AMD EPYC).", "r²SCAN+rVV10 force constants in VASP, 3 runs (98 to 102 atoms): 375 to 525 s each on 16 vCPUs (AMD EPYC, Intel Xeon).", "r²SCAN+rVV10 elastic constants in VASP, 5 runs (98 to 102 atoms): 613 to 961 s each on 16 vCPUs (AMD EPYC, Intel Xeon).", "HSE06 levels in VASP, 3 runs (98 to 102 atoms): 153 to 184 s each on 16 vCPUs (AMD EPYC, Intel Xeon).", "r²SCAN optical spectrum in VASP, 3 runs (98 to 102 atoms): 559 to 777 s each on 16 vCPUs (AMD EPYC)."]}